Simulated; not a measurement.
{"formula": "Tl3MnO6", "space_group": "R-3", "property": "plasma frequency and Fermi velocity", "method": {"name": "r²SCAN", "program": "The DFT code and BoltzTraP2 26.3.1", "known_error": "In our tests on 28 metals, its plasma frequencies missed the measured ones by 13% in the median and were mostly too high, most of all in the magnets Fe and FeSn, at 1.7 and 2.6 times the measured."}, "notes": ["BoltzTraP2 interpolated the bands from 148 irreducible k-points. The sums over the Fermi surface are at 300 K, without spin–orbit coupling. The plasma frequency is Drude's, unscreened. All electrons are taken to have one mean free path λ, which isn't calculated. Correlations that make electrons heavier are left out.", "These are the figures of the magnetic order that is given, and can change much with that order.", "The remaining notes are on the crystal's structure and ground state.", "Without a U, r²SCAN can turn an insulating oxide or halide with moments into a metal.", "r²SCAN can give a metal moments that are too large, or that the real one lacks, and can choose the wrong order."], "values": {"plasma_frequency_eV": 1.91, "rms_fermi_velocity_1e5_m_per_s": 3.28, "resistivity_times_mean_free_path_1e-16_ohm_m2": 50.6, "lowest_plasma_frequency_eV": 1.74, "highest_plasma_frequency_eV": 1.99, "resistivity_times_mean_free_path_along_best_axis_1e-16_ohm_m2": 46.1, "resistivity_times_mean_free_path_along_worst_axis_1e-16_ohm_m2": 62.8, "spin_polarisation_of_current_percent": 10}, "structure": {"cell": {"a": 9.23, "c": 11.075}, "sites": [["Tl", "18f", 0.0403, 0.2643, 0.2098], ["Mn", "3a", 0, 0, 0], ["Mn", "3b", 0, 0, 0.5], ["O", "18f", 0.0248, 0.1836, 0.8888], ["O", "18f", 0.0327, 0.1897, 0.4068]], "relaxed_in": "r²SCAN", "starting_structure": "a calculated one from the Alexandria database"}, "ground_state": {"method": "r²SCAN", "program": "dft", "energy_above_hull_meV_per_atom": 67, "magnetic_order": "ferrimagnetic"}, "notes_on_the_results": {"notes": ["The plasma frequency is 1.99 eV in the ab plane and 1.74 along c, with a root mean square of 1.91.", "The resistivity times λ is 46.1 × 10⁻¹⁶ Ω m² in the ab plane and 62.8 along c, with a harmonic mean of 50.6.", "The mean plasma frequency is 1.41 eV for the majority spin and 1.28 eV for the minority spin, which add in squares. In these sums the two spins have 0.15 and 0.02 states per eV and atom, with root-mean-square velocities of 2.62 and 5.92 × 10⁵ m/s. With one relaxation time, the current's spin polarisation is 10%, in favour of the majority spin."]}, "run_times": {"this_property": ["r²SCAN single point with band energies, 3 runs (20 atoms, 432 k-points, spin-polarised): from 33 s (bands at 46 k-points) to 58 s (bands at 320 k-points) on 16 vCPUs (Intel Xeon), summing to 2.3 min.", "BoltzTraP2, band interpolation and Boltzmann transport, 2 runs (20 atoms, 6 bands): 4 s (46 irreducible k-points) and 4 s (148 irreducible k-points) on 4 vCPUs (Intel Xeon).", "Together these used 37 vCPU-minutes."]}}